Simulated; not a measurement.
{"formula": "Zr3Ni5", "space_group": "P4/mmm", "property": "magnetic ground state among collinear orders", "method": {"name": "r²SCAN", "program": "dft", "known_error": "On metals of V to Ni other than oxides and halides in our tests, it told rightly whether a magnet has a net moment or is an antiferromagnet in 82 of 96, made strong magnets' net moments 14% too large on average, and gave moments to 13 of 22 that have no magnetic order. Its competing phases and elements may have used any of our builds. Put on one zero, their energies agreed within 0.13 meV per atom in nine of ten, but about one magnetic run in fifty ended in another state."}, "notes": ["The moments are spins alone, and a site's is that within a sphere whose radius is about 0.4 of its atom's shortest bond.", "A label such as Ni1 counts that element's sites, in the structure's order.", "Plain r²SCAN's moments in the antiferromagnetic metals that we tested were about right where the measured ones are large, but 1 to 2 μB too high where those are about 2 μB or less. Plain r²SCAN also gives moments, small or large, to many metals that have no magnetic order."], "caution": "Some of these results are doubtful; see the notes after them.", "values": {"magnetic_order": "antiferromagnetic", "kind_of_order_is_decided_in_this_method": false, "net_moment_μB_per_formula_unit": 0.0, "site_moments_μB": {"Ni1": [0.38, -0.38]}, "list_of_orders": [{"order": "spins opposed in all of the Ni1–Ni1 pairs at 3.28 Å and half at 10.98 Å", "energy_meV_per_magnetic_atom": -1.8}, {"order": "the ground state's order (spins opposed in all of the Ni1–Ni1 pairs at 3.28 Å and none at 10.98 Å)", "energy_meV_per_magnetic_atom": -1.2}, {"order": "spins opposed in all of the Ni1–Ni1 pairs at 3.28 Å and all at 10.98 Å", "energy_meV_per_magnetic_atom": -1.1}, {"order": "no moments", "energy_meV_per_magnetic_atom": 0}]}, "structure": {"cell": {"a": 3.274, "c": 11.021}, "sites": [["Zr", "1a", 0, 0, 0], ["Zr", "2h", 0.5, 0.5, 0.3575], ["Ni", "1b", 0, 0, 0.5], ["Ni", "2g", 0, 0, 0.2449], ["Ni", "2h", 0.5, 0.5, 0.1231]], "relaxed_in": "r²SCAN", "starting_structure": "a calculated one from the Open Quantum Materials Database"}, "ground_state": {"method": "r²SCAN", "program": "dft", "energy_above_hull_meV_per_atom": 102}, "notes_on_the_results": {"notes": ["By their coarse meshes of k-points, the list's energies can be several meV off.", "Another structure of this formula, one from Alexandria in space group Cmcm, lies 68 meV per atom below the crystal.", "The magnetic order is undecided, since the lowest states are too close to rank with confidence. The values are for one of them. Spins are opposed in all of the Ni1–Ni1 pairs at 3.27 Å and in none at 4.63 Å. The spins form alternating (110) layers, 2.3 Å apart. Only some starts reach its moments, and DFT often gives such a metal moments that the real one lacks, so this one's may not be real.", "This is the lowest state found from ten collinear starts. The list's distances and energies, per magnetic atom, are from rougher runs with fewer k-points, on the structure relaxed from parallel spins. With the two compared states relaxed and with the full k-points, this state lies 2.5 meV per magnetic atom below the state without moments. The atoms that count as magnetic here are 1/5 of the Ni."]}}